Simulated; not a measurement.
{"series": "On amorphous AlOF, one Al atom takes 2 of an anionic ligand in exchange for the surface's halide", "what_changes": "the ligand", "about": "These values are gathered from the members' own records, and the series may have further members that aren't given here. A pair of members is compared in the methods that have both. The methods disagree on it if two put it in opposite orders, each by more than any stated margin, and it's otherwise too close to tell if one is within that margin. Signs are counted likewise. A percentage is null where the mean size is within the margin. Agreement between methods doesn't show that they're right.", "quantities": [{"quantity": "the energy to take up the last ligand from its acid, in eV", "methods_and_checks": ["A model of a step in thermal atomic layer etching. Materials and reagents are varied systematically, so this pair needn't be a known or workable etch. Each value is the energy of its equation's right side less the left, so a large positive one is a very unfavourable step. What isn't in square brackets is a gas. Each gas is the one written molecule, though some would condense or form dimers, as those of Al and Ga do strongly. Plane-wave PAW DFT, with no zero-point terms. Learned potentials proposed the structures, r²SCAN+rVV10 converged them, and any other method is a single point on those. RPBE has no dispersion term, so can put a state that dispersion binds, as it does a large adsorbed molecule, far too high. This sort missed our check against the temperatures at which chlorosilanes and TiCl₄ begin to etch fluoride powders, which tests only an order. Over 17 cases, the energy of an atom's whole removal from one flat face in r²SCAN+rVV10 put 28 of 38 like pairs (74%) in the measured order, where the mark was 75% and chance gives 50%. Those cases rest on seven slabs, and no other ligand or sort of surface was tested. With two or more ligands on the atom, one search alone can miss a far lower form. "], "members": [{"member": "Br", "note": "[Al with 1 Br] + HBr → [Al with 2 Br] + HF. It starts from a rebuilt surface, 0.21 eV below the prepared one in r²SCAN+rVV10, in which the Al atom has 4 F and 2 O as neighbours. An O and an F have also traded sites about 5 Å from that atom, which gives 0.05 eV of that gain. With 1 Br, 1 of the surface's own O has changed site. That state's energy includes this, on which the methods can differ much. With 2 Br, a ligand is mainly bonded to a neighbouring Al atom. By a learned potential, the surface with 2 Br on its Al atom and 2 F fewer is metastable by about 0.2 eV. Its own record lists a doubt.", "r²SCAN+rVV10": 0.47, "HSE06-D3(BJ)": 0.24, "rev-vdW-DF2": 0.44, "RPBE": 0.69, "ωB97M-V": 0.34}, {"member": "CH₃", "note": "[Al with 1 CH₃] + CH₄ → [Al with 2 CH₃] + HF. It starts from a rebuilt surface, 0.21 eV below the prepared one in r²SCAN+rVV10, in which the Al atom has 4 F and 2 O as neighbours. An O and an F have also traded sites about 5 Å from that atom, which gives 0.05 eV of that gain. By a learned potential, the surface with 2 CH₃ on its Al atom and 2 F fewer is metastable by about 0.4 eV. Its own record lists a doubt.", "r²SCAN+rVV10": 2.88, "HSE06-D3(BJ)": 2.65, "rev-vdW-DF2": 2.77, "RPBE": 2.92, "ωB97M-V": 2.8}, {"member": "Cl", "note": "[Al with 1 Cl] + HCl → [Al with 2 Cl] + HF. It starts from a rebuilt surface, 0.21 eV below the prepared one in r²SCAN+rVV10, in which the Al atom has 4 F and 2 O as neighbours. An O and an F have also traded sites about 5 Å from that atom, which gives 0.05 eV of that gain. With 1 Cl, 1 of the surface's own O has changed site. That state's energy includes this, on which the methods can differ much. With 2 Cl, a ligand is mainly bonded to a neighbouring Al atom. Its own record lists a doubt.", "r²SCAN+rVV10": 0.37, "HSE06-D3(BJ)": 0.21, "rev-vdW-DF2": 0.34, "RPBE": 0.56, "ωB97M-V": 0.26}, {"member": "C₂H₅", "note": "No reliable value was found."}, {"member": "H", "note": "[Al with 1 H] + H₂ → [Al with 2 H] + HF. It starts from a rebuilt surface, 0.21 eV below the prepared one in r²SCAN+rVV10, in which the Al atom has 4 F and 2 O as neighbours. An O and an F have also traded sites about 5 Å from that atom, which gives 0.05 eV of that gain. Its own record lists a doubt.", "r²SCAN+rVV10": 2.25, "HSE06-D3(BJ)": 1.99, "rev-vdW-DF2": 2.08, "RPBE": 1.84, "ωB97M-V": 2.16}, {"member": "HCOO", "note": "[Al with 1 HCOO] + HCOOH → [Al with 2 HCOO] + HF. It starts from a rebuilt surface, 0.21 eV below the prepared one in r²SCAN+rVV10, in which the Al atom has 4 F and 2 O as neighbours. An O and an F have also traded sites about 5 Å from that atom, which gives 0.05 eV of that gain. With 1 HCOO, 1 of the surface's own O has changed site. That state's energy includes this, on which the methods can differ much. With 2 HCOO, 1 of the surface's own O has changed site. That state's energy includes this, on which the methods can differ much. By a learned potential, the surface with 2 HCOO on its Al atom and 2 F fewer is metastable by about 0.2 eV. Its own record lists a doubt.", "r²SCAN+rVV10": 0.02, "HSE06-D3(BJ)": 0.0, "rev-vdW-DF2": 0.14, "RPBE": 0.69, "ωB97M-V": -0.04}, {"member": "I", "note": "[Al with 1 I] + HI → [Al with 2 I] + HF. It starts from a rebuilt surface, 0.21 eV below the prepared one in r²SCAN+rVV10, in which the Al atom has 4 F and 2 O as neighbours. An O and an F have also traded sites about 5 Å from that atom, which gives 0.05 eV of that gain. With 1 I, 1 of the surface's own O has changed site. That state's energy includes this, on which the methods can differ much. With 2 I, a ligand is mainly bonded to a neighbouring Al atom. By a learned potential, the surface with 2 I on its Al atom and 2 F fewer is metastable by about 0.4 eV. Its own record lists a doubt.", "r²SCAN+rVV10": 0.73, "HSE06-D3(BJ)": 0.4, "rev-vdW-DF2": 0.68, "RPBE": 0.97, "ωB97M-V": 0.56}, {"member": "Me₂amd", "note": "[Al with 1 Me₂amd] + H(Me₂amd) → [Al with 2 Me₂amd] + HF. It starts from a rebuilt surface, 0.21 eV below the prepared one in r²SCAN+rVV10, in which the Al atom has 4 F and 2 O as neighbours. An O and an F have also traded sites about 5 Å from that atom, which gives 0.05 eV of that gain. With 1 Me₂amd, 1 of the surface's own O has changed site. That state's energy includes this, on which the methods can differ much. With 2 Me₂amd, 1 of the surface's own O has changed site. That state's energy includes this, on which the methods can differ much. Me₂amd is N,N'-dimethylacetamidinate. Its own record lists a doubt.", "r²SCAN+rVV10": 1.32, "HSE06-D3(BJ)": 1.35, "rev-vdW-DF2": 1.42, "RPBE": 2.89, "ωB97M-V": 1.17}, {"member": "NMe₂", "note": "[Al with 1 NMe₂] + HNMe₂ → [Al with 2 NMe₂] + HF. It starts from a rebuilt surface, 0.21 eV below the prepared one in r²SCAN+rVV10, in which the Al atom has 4 F and 2 O as neighbours. An O and an F have also traded sites about 5 Å from that atom, which gives 0.05 eV of that gain. With 2 NMe₂, 1 of the surface's own O has changed site. That state's energy includes this, on which the methods can differ much. NMe₂ is dimethylamide. Its own record lists a doubt.", "r²SCAN+rVV10": 1.05, "HSE06-D3(BJ)": 0.96, "rev-vdW-DF2": 0.89, "RPBE": 1.36, "ωB97M-V": 0.96}, {"member": "OCH₃", "note": "[Al with 1 OCH₃] + CH₃OH → [Al with 2 OCH₃] + HF. It starts from a rebuilt surface, 0.21 eV below the prepared one in r²SCAN+rVV10, in which the Al atom has 4 F and 2 O as neighbours. An O and an F have also traded sites about 5 Å from that atom, which gives 0.05 eV of that gain. With 2 OCH₃, 1 of the surface's own O has changed site. That state's energy includes this, on which the methods can differ much. Its own record lists a doubt.", "r²SCAN+rVV10": 0.24, "HSE06-D3(BJ)": 0.18, "rev-vdW-DF2": 0.04, "RPBE": 0.16, "ωB97M-V": 0.17}, {"member": "acac", "note": "No reliable value was found."}, {"member": "hfac", "note": "No reliable value was found."}], "agreement": {"margin": 0.03, "all methods but RPBE": {"on_each_member's_sign": {"agree": 8, "disagree": 1}, "on_each_pair's_order": {"agree": 33, "disagree": 1, "too_close_to_tell": 2}}, "all methods": {"on_each_member's_sign": {"agree": 8, "disagree": 1}, "on_each_pair's_order": {"agree": 29, "disagree": 3, "too_close_to_tell": 4}}, "HSE06-D3(BJ) against r²SCAN+rVV10": {"on_each_member's_sign": {"agree": 8, "disagree": 0, "too_close_to_tell": 1}, "on_each_pair's_order": {"agree": 34, "disagree": 0, "too_close_to_tell": 2}, "mean_difference": -0.15, "mean_absolute_difference_as_percent_of_the_mean_size": 15.1, "mean_absolute_difference_in_changes_between_members_as_percent_of_their_mean_size": 13.2}, "rev-vdW-DF2 against r²SCAN+rVV10": {"on_each_member's_sign": {"agree": 8, "disagree": 0, "too_close_to_tell": 1}, "on_each_pair's_order": {"agree": 35, "disagree": 1}, "mean_difference": -0.0589, "mean_absolute_difference_as_percent_of_the_mean_size": 10.4, "mean_absolute_difference_in_changes_between_members_as_percent_of_their_mean_size": 12.2}, "ωB97M-V against r²SCAN+rVV10": {"on_each_member's_sign": {"agree": 8, "disagree": 0, "too_close_to_tell": 1}, "on_each_pair's_order": {"agree": 36, "disagree": 0}, "mean_difference": -0.106, "mean_absolute_difference_as_percent_of_the_mean_size": 10.2, "mean_absolute_difference_in_changes_between_members_as_percent_of_their_mean_size": 4.0}, "RPBE against r²SCAN+rVV10": {"on_each_member's_sign": {"agree": 8, "disagree": 0, "too_close_to_tell": 1}, "on_each_pair's_order": {"agree": 31, "disagree": 3, "too_close_to_tell": 2}, "mean_difference": 0.306, "mean_absolute_difference_as_percent_of_the_mean_size": 40.0, "mean_absolute_difference_in_changes_between_members_as_percent_of_their_mean_size": 53.9}}}, {"quantity": "the energy for the atom to leave with its ligands, in eV", "methods_and_checks": ["A model of a step in thermal atomic layer etching. Materials and reagents are varied systematically, so this pair needn't be a known or workable etch. Each value is the energy of its equation's right side less the left, so a large positive one is a very unfavourable step. What isn't in square brackets is a gas. Each gas is the one written molecule, though some would condense or form dimers, as those of Al and Ga do strongly. Plane-wave PAW DFT, with no zero-point terms. Learned potentials proposed the structures, r²SCAN+rVV10 converged them, and any other method is a single point on those. RPBE has no dispersion term, so can put a state that dispersion binds, as it does a large adsorbed molecule, far too high. This sort missed our check against the temperatures at which chlorosilanes and TiCl₄ begin to etch fluoride powders, which tests only an order. Over 17 cases, the energy of an atom's whole removal from one flat face in r²SCAN+rVV10 put 28 of 38 like pairs (74%) in the measured order, where the mark was 75% and chance gives 50%. Those cases rest on seven slabs, and no other ligand or sort of surface was tested. With two or more ligands on the atom, one search alone can miss a far lower form. "], "members": [{"member": "Br", "note": "[Al with 2 Br] → [vacancy] + AlFBr₂. It starts from a rebuilt surface, 0.21 eV below the prepared one in r²SCAN+rVV10, in which the Al atom has 4 F and 2 O as neighbours. An O and an F have also traded sites about 5 Å from that atom, which gives 0.05 eV of that gain. With 2 Br, a ligand is mainly bonded to a neighbouring Al atom. Around the vacancy, 1 of the surface's own O has changed site. That state's energy includes this, on which the methods can differ much. By a learned potential, the surface with 2 Br on its Al atom and 2 F fewer is metastable by about 0.2 eV. In r²SCAN+rVV10 the vacancy can heal by 0.8 eV. Its own record lists a doubt.", "r²SCAN+rVV10": 5.27, "HSE06-D3(BJ)": 5.16, "rev-vdW-DF2": 4.31, "RPBE": 2.04, "ωB97M-V": 5.25}, {"member": "CH₃", "note": "[Al with 2 CH₃] → [vacancy] + AlF(CH₃)₂. It starts from a rebuilt surface, 0.21 eV below the prepared one in r²SCAN+rVV10, in which the Al atom has 4 F and 2 O as neighbours. An O and an F have also traded sites about 5 Å from that atom, which gives 0.05 eV of that gain. Around the vacancy, 1 of the surface's own O has changed site. That state's energy includes this, on which the methods can differ much. By a learned potential, the surface with 2 CH₃ on its Al atom and 2 F fewer is metastable by about 0.4 eV. In r²SCAN+rVV10 the vacancy can heal by 0.8 eV. Its own record lists a doubt.", "r²SCAN+rVV10": 4.35, "HSE06-D3(BJ)": 4.18, "rev-vdW-DF2": 3.44, "RPBE": 1.28, "ωB97M-V": 4.26}, {"member": "Cl", "note": "[Al with 2 Cl] → [vacancy] + AlFCl₂. It starts from a rebuilt surface, 0.21 eV below the prepared one in r²SCAN+rVV10, in which the Al atom has 4 F and 2 O as neighbours. An O and an F have also traded sites about 5 Å from that atom, which gives 0.05 eV of that gain. With 2 Cl, a ligand is mainly bonded to a neighbouring Al atom. Around the vacancy, 1 of the surface's own O has changed site. That state's energy includes this, on which the methods can differ much. In r²SCAN+rVV10 the vacancy can heal by 0.8 eV. Its own record lists a doubt.", "r²SCAN+rVV10": 5.34, "HSE06-D3(BJ)": 5.17, "rev-vdW-DF2": 4.4, "RPBE": 2.24, "ωB97M-V": 5.3}, {"member": "C₂H₅", "note": "No reliable value was found."}, {"member": "H", "note": "[Al with 2 H] → [vacancy] + AlH₂F. It starts from a rebuilt surface, 0.21 eV below the prepared one in r²SCAN+rVV10, in which the Al atom has 4 F and 2 O as neighbours. An O and an F have also traded sites about 5 Å from that atom, which gives 0.05 eV of that gain. Around the vacancy, 1 of the surface's own O has changed site. That state's energy includes this, on which the methods can differ much. In r²SCAN+rVV10 the vacancy can heal by 0.8 eV. Its own record lists a doubt.", "r²SCAN+rVV10": 4.81, "HSE06-D3(BJ)": 4.62, "rev-vdW-DF2": 4.0, "RPBE": 2.41, "ωB97M-V": 4.68}, {"member": "HCOO", "note": "[Al with 2 HCOO] → [vacancy] + AlF(HCOO)₂. It starts from a rebuilt surface, 0.21 eV below the prepared one in r²SCAN+rVV10, in which the Al atom has 4 F and 2 O as neighbours. An O and an F have also traded sites about 5 Å from that atom, which gives 0.05 eV of that gain. With 2 HCOO, 1 of the surface's own O has changed site. That state's energy includes this, on which the methods can differ much. Around the vacancy, 1 of the surface's own O has changed site. That state's energy includes this, on which the methods can differ much. By a learned potential, the surface with 2 HCOO on its Al atom and 2 F fewer is metastable by about 0.2 eV. In r²SCAN+rVV10 the vacancy can heal by 0.8 eV. Its own record lists a doubt.", "r²SCAN+rVV10": 6.04, "HSE06-D3(BJ)": 5.72, "rev-vdW-DF2": 5.03, "RPBE": 2.62, "ωB97M-V": 5.98}, {"member": "I", "note": "[Al with 2 I] → [vacancy] + AlFI₂. It starts from a rebuilt surface, 0.21 eV below the prepared one in r²SCAN+rVV10, in which the Al atom has 4 F and 2 O as neighbours. An O and an F have also traded sites about 5 Å from that atom, which gives 0.05 eV of that gain. With 2 I, a ligand is mainly bonded to a neighbouring Al atom. Around the vacancy, 1 of the surface's own O has changed site. That state's energy includes this, on which the methods can differ much. By a learned potential, the surface with 2 I on its Al atom and 2 F fewer is metastable by about 0.4 eV. In r²SCAN+rVV10 the vacancy can heal by 0.8 eV. Its own record lists a doubt.", "r²SCAN+rVV10": 5.11, "HSE06-D3(BJ)": 5.13, "rev-vdW-DF2": 4.17, "RPBE": 1.76, "ωB97M-V": 5.16}, {"member": "Me₂amd", "note": "[Al with 2 Me₂amd] → [vacancy] + AlF(Me₂amd)₂. It starts from a rebuilt surface, 0.21 eV below the prepared one in r²SCAN+rVV10, in which the Al atom has 4 F and 2 O as neighbours. An O and an F have also traded sites about 5 Å from that atom, which gives 0.05 eV of that gain. With 2 Me₂amd, 1 of the surface's own O has changed site. That state's energy includes this, on which the methods can differ much. Around the vacancy, 1 of the surface's own O has changed site. That state's energy includes this, on which the methods can differ much. In r²SCAN+rVV10 the vacancy can heal by 0.8 eV. Its own record lists a doubt.", "r²SCAN+rVV10": 4.94, "HSE06-D3(BJ)": 4.59, "rev-vdW-DF2": 3.95, "RPBE": 0.25, "ωB97M-V": 5.04}, {"member": "NMe₂", "note": "[Al with 2 NMe₂] → [vacancy] + AlF(NMe₂)₂. It starts from a rebuilt surface, 0.21 eV below the prepared one in r²SCAN+rVV10, in which the Al atom has 4 F and 2 O as neighbours. An O and an F have also traded sites about 5 Å from that atom, which gives 0.05 eV of that gain. With 2 NMe₂, 1 of the surface's own O has changed site. That state's energy includes this, on which the methods can differ much. Around the vacancy, 1 of the surface's own O has changed site. That state's energy includes this, on which the methods can differ much. In r²SCAN+rVV10 the vacancy can heal by 0.8 eV. Its own record lists a doubt.", "r²SCAN+rVV10": 5.8, "HSE06-D3(BJ)": 5.56, "rev-vdW-DF2": 4.92, "RPBE": 2.25, "ωB97M-V": 5.78}, {"member": "OCH₃", "note": "[Al with 2 OCH₃] → [vacancy] + AlF(OCH₃)₂. It starts from a rebuilt surface, 0.21 eV below the prepared one in r²SCAN+rVV10, in which the Al atom has 4 F and 2 O as neighbours. An O and an F have also traded sites about 5 Å from that atom, which gives 0.05 eV of that gain. With 2 OCH₃, 1 of the surface's own O has changed site. That state's energy includes this, on which the methods can differ much. Around the vacancy, 1 of the surface's own O has changed site. That state's energy includes this, on which the methods can differ much. In r²SCAN+rVV10 the vacancy can heal by 0.8 eV. Its own record lists a doubt.", "r²SCAN+rVV10": 6.27, "HSE06-D3(BJ)": 6.02, "rev-vdW-DF2": 5.46, "RPBE": 3.4, "ωB97M-V": 6.19}, {"member": "acac", "note": "No reliable value was found."}, {"member": "hfac", "note": "No reliable value was found."}], "agreement": {"margin": 0.03, "all methods but RPBE": {"on_each_member's_sign": {"agree": 9, "disagree": 0}, "on_each_pair's_order": {"agree": 33, "disagree": 1, "too_close_to_tell": 2}}, "all methods": {"on_each_member's_sign": {"agree": 9, "disagree": 0}, "on_each_pair's_order": {"agree": 27, "disagree": 6, "too_close_to_tell": 3}}, "HSE06-D3(BJ) against r²SCAN+rVV10": {"on_each_member's_sign": {"agree": 9, "disagree": 0}, "on_each_pair's_order": {"agree": 33, "disagree": 0, "too_close_to_tell": 3}, "mean_difference": -0.198, "mean_absolute_difference_as_percent_of_the_mean_size": 3.8, "mean_absolute_difference_in_changes_between_members_as_percent_of_their_mean_size": 17.6}, "rev-vdW-DF2 against r²SCAN+rVV10": {"on_each_member's_sign": {"agree": 9, "disagree": 0}, "on_each_pair's_order": {"agree": 35, "disagree": 1}, "mean_difference": -0.917, "mean_absolute_difference_as_percent_of_the_mean_size": 17.2, "mean_absolute_difference_in_changes_between_members_as_percent_of_their_mean_size": 11.5}, "ωB97M-V against r²SCAN+rVV10": {"on_each_member's_sign": {"agree": 9, "disagree": 0}, "on_each_pair's_order": {"agree": 36, "disagree": 0}, "mean_difference": -0.0322, "mean_absolute_difference_as_percent_of_the_mean_size": 1.2, "mean_absolute_difference_in_changes_between_members_as_percent_of_their_mean_size": 11.3}, "RPBE against r²SCAN+rVV10": {"on_each_member's_sign": {"agree": 9, "disagree": 0}, "on_each_pair's_order": {"agree": 29, "disagree": 6, "too_close_to_tell": 1}, "mean_difference": -3.3, "mean_absolute_difference_as_percent_of_the_mean_size": 61.9, "mean_absolute_difference_in_changes_between_members_as_percent_of_their_mean_size": 91.2}}}, {"quantity": "the energy of the whole removal from this site, in eV", "methods_and_checks": ["A model of a step in thermal atomic layer etching. Materials and reagents are varied systematically, so this pair needn't be a known or workable etch. Each value is the energy of its equation's right side less the left, so a large positive one is a very unfavourable step. What isn't in square brackets is a gas. Each gas is the one written molecule, though some would condense or form dimers, as those of Al and Ga do strongly. Plane-wave PAW DFT, with no zero-point terms. Learned potentials proposed the structures, r²SCAN+rVV10 converged them, and any other method is a single point on those. RPBE has no dispersion term, so can put a state that dispersion binds, as it does a large adsorbed molecule, far too high. This sort missed our check against the temperatures at which chlorosilanes and TiCl₄ begin to etch fluoride powders, which tests only an order. Over 17 cases, the energy of an atom's whole removal from one flat face in r²SCAN+rVV10 put 28 of 38 like pairs (74%) in the measured order, where the mark was 75% and chance gives 50%. Those cases rest on seven slabs, and no other ligand or sort of surface was tested. With two or more ligands on the atom, one search alone can miss a far lower form. "], "members": [{"member": "Br", "note": "[surface] + 2 HBr → [vacancy] + AlFBr₂ + 2 HF. It starts from a rebuilt surface, 0.21 eV below the prepared one in r²SCAN+rVV10, in which the Al atom has 4 F and 2 O as neighbours. An O and an F have also traded sites about 5 Å from that atom, which gives 0.05 eV of that gain. Around the vacancy, 1 of the surface's own O has changed site. That state's energy includes this, on which the methods can differ much. In r²SCAN+rVV10 the vacancy can heal by 0.8 eV. Its own record lists a doubt.", "r²SCAN+rVV10": 6.01, "HSE06-D3(BJ)": 5.51, "rev-vdW-DF2": 5.08, "RPBE": 3.18, "ωB97M-V": 5.84}, {"member": "CH₃", "note": "[surface] + 2 CH₄ → [vacancy] + AlF(CH₃)₂ + 2 HF. It starts from a rebuilt surface, 0.21 eV below the prepared one in r²SCAN+rVV10, in which the Al atom has 4 F and 2 O as neighbours. An O and an F have also traded sites about 5 Å from that atom, which gives 0.05 eV of that gain. Around the vacancy, 1 of the surface's own O has changed site. That state's energy includes this, on which the methods can differ much. In r²SCAN+rVV10 the vacancy can heal by 0.8 eV. Its own record lists a doubt.", "r²SCAN+rVV10": 9.37, "HSE06-D3(BJ)": 8.77, "rev-vdW-DF2": 8.22, "RPBE": 6.34, "ωB97M-V": 9.08}, {"member": "Cl", "note": "[surface] + 2 HCl → [vacancy] + AlFCl₂ + 2 HF. It starts from a rebuilt surface, 0.21 eV below the prepared one in r²SCAN+rVV10, in which the Al atom has 4 F and 2 O as neighbours. An O and an F have also traded sites about 5 Å from that atom, which gives 0.05 eV of that gain. Around the vacancy, 1 of the surface's own O has changed site. That state's energy includes this, on which the methods can differ much. In r²SCAN+rVV10 the vacancy can heal by 0.8 eV. Its own record lists a doubt.", "r²SCAN+rVV10": 6.0, "HSE06-D3(BJ)": 5.55, "rev-vdW-DF2": 5.07, "RPBE": 3.2, "ωB97M-V": 5.84}, {"member": "C₂H₅", "note": "[surface] + 2 C₂H₆ → [vacancy] + AlF(C₂H₅)₂ + 2 HF. It starts from a rebuilt surface, 0.21 eV below the prepared one in r²SCAN+rVV10, in which the Al atom has 4 F and 2 O as neighbours. An O and an F have also traded sites about 5 Å from that atom, which gives 0.05 eV of that gain. Around the vacancy, 1 of the surface's own O has changed site. That state's energy includes this, on which the methods can differ much. In r²SCAN+rVV10 the vacancy can heal by 0.8 eV. Its own record lists a doubt.", "r²SCAN+rVV10": 9.58, "HSE06-D3(BJ)": 8.98, "rev-vdW-DF2": 8.4, "RPBE": 6.59, "ωB97M-V": 9.29}, {"member": "H", "note": "[surface] + 2 H₂ → [vacancy] + AlH₂F + 2 HF. It starts from a rebuilt surface, 0.21 eV below the prepared one in r²SCAN+rVV10, in which the Al atom has 4 F and 2 O as neighbours. An O and an F have also traded sites about 5 Å from that atom, which gives 0.05 eV of that gain. Around the vacancy, 1 of the surface's own O has changed site. That state's energy includes this, on which the methods can differ much. In r²SCAN+rVV10 the vacancy can heal by 0.8 eV. Its own record lists a doubt.", "r²SCAN+rVV10": 9.03, "HSE06-D3(BJ)": 8.35, "rev-vdW-DF2": 7.87, "RPBE": 5.88, "ωB97M-V": 8.67}, {"member": "HCOO", "note": "[surface] + 2 HCOOH → [vacancy] + AlF(HCOO)₂ + 2 HF. It starts from a rebuilt surface, 0.21 eV below the prepared one in r²SCAN+rVV10, in which the Al atom has 4 F and 2 O as neighbours. An O and an F have also traded sites about 5 Å from that atom, which gives 0.05 eV of that gain. Around the vacancy, 1 of the surface's own O has changed site. That state's energy includes this, on which the methods can differ much. In r²SCAN+rVV10 the vacancy can heal by 0.8 eV. Its own record lists a doubt.", "r²SCAN+rVV10": 5.33, "HSE06-D3(BJ)": 5.02, "rev-vdW-DF2": 4.51, "RPBE": 2.9, "ωB97M-V": 5.19}, {"member": "I", "note": "[surface] + 2 HI → [vacancy] + AlFI₂ + 2 HF. It starts from a rebuilt surface, 0.21 eV below the prepared one in r²SCAN+rVV10, in which the Al atom has 4 F and 2 O as neighbours. An O and an F have also traded sites about 5 Å from that atom, which gives 0.05 eV of that gain. Around the vacancy, 1 of the surface's own O has changed site. That state's energy includes this, on which the methods can differ much. In r²SCAN+rVV10 the vacancy can heal by 0.8 eV. Its own record lists a doubt.", "r²SCAN+rVV10": 6.21, "HSE06-D3(BJ)": 5.64, "rev-vdW-DF2": 5.28, "RPBE": 3.35, "ωB97M-V": 6.06}, {"member": "Me₂amd", "note": "[surface] + 2 H(Me₂amd) → [vacancy] + AlF(Me₂amd)₂ + 2 HF. It starts from a rebuilt surface, 0.21 eV below the prepared one in r²SCAN+rVV10, in which the Al atom has 4 F and 2 O as neighbours. An O and an F have also traded sites about 5 Å from that atom, which gives 0.05 eV of that gain. Around the vacancy, 1 of the surface's own O has changed site. That state's energy includes this, on which the methods can differ much. In r²SCAN+rVV10 the vacancy can heal by 0.8 eV. Its own record lists a doubt.", "r²SCAN+rVV10": 5.77, "HSE06-D3(BJ)": 5.3, "rev-vdW-DF2": 4.84, "RPBE": 3.33, "ωB97M-V": 5.63}, {"member": "NMe₂", "note": "[surface] + 2 HNMe₂ → [vacancy] + AlF(NMe₂)₂ + 2 HF. It starts from a rebuilt surface, 0.21 eV below the prepared one in r²SCAN+rVV10, in which the Al atom has 4 F and 2 O as neighbours. An O and an F have also traded sites about 5 Å from that atom, which gives 0.05 eV of that gain. Around the vacancy, 1 of the surface's own O has changed site. That state's energy includes this, on which the methods can differ much. In r²SCAN+rVV10 the vacancy can heal by 0.8 eV. Its own record lists a doubt.", "r²SCAN+rVV10": 7.58, "HSE06-D3(BJ)": 7.12, "rev-vdW-DF2": 6.5, "RPBE": 4.9, "ωB97M-V": 7.36}, {"member": "OCH₃", "note": "[surface] + 2 CH₃OH → [vacancy] + AlF(OCH₃)₂ + 2 HF. It starts from a rebuilt surface, 0.21 eV below the prepared one in r²SCAN+rVV10, in which the Al atom has 4 F and 2 O as neighbours. An O and an F have also traded sites about 5 Å from that atom, which gives 0.05 eV of that gain. Around the vacancy, 1 of the surface's own O has changed site. That state's energy includes this, on which the methods can differ much. In r²SCAN+rVV10 the vacancy can heal by 0.8 eV. Its own record lists a doubt.", "r²SCAN+rVV10": 6.57, "HSE06-D3(BJ)": 6.19, "rev-vdW-DF2": 5.55, "RPBE": 3.87, "ωB97M-V": 6.38}, {"member": "acac", "note": "[surface] + 2 Hacac → [vacancy] + AlF(acac)₂ + 2 HF. It starts from a rebuilt surface, 0.21 eV below the prepared one in r²SCAN+rVV10, in which the Al atom has 4 F and 2 O as neighbours. An O and an F have also traded sites about 5 Å from that atom, which gives 0.05 eV of that gain. Around the vacancy, 1 of the surface's own O has changed site. That state's energy includes this, on which the methods can differ much. In r²SCAN+rVV10 the vacancy can heal by 0.8 eV. Its own record lists a doubt.", "r²SCAN+rVV10": 4.46, "HSE06-D3(BJ)": 4.14, "rev-vdW-DF2": 3.72, "RPBE": 2.28, "ωB97M-V": 4.23}, {"member": "hfac", "note": "[surface] + 2 Hhfac → [vacancy] + AlF(hfac)₂ + 2 HF. It starts from a rebuilt surface, 0.21 eV below the prepared one in r²SCAN+rVV10, in which the Al atom has 4 F and 2 O as neighbours. An O and an F have also traded sites about 5 Å from that atom, which gives 0.05 eV of that gain. Around the vacancy, 1 of the surface's own O has changed site. That state's energy includes this, on which the methods can differ much. In r²SCAN+rVV10 the vacancy can heal by 0.8 eV. Its own record lists a doubt.", "r²SCAN+rVV10": 4.5, "HSE06-D3(BJ)": 4.2, "rev-vdW-DF2": 3.76, "RPBE": 2.33, "ωB97M-V": 4.33}], "agreement": {"margin": 0.03, "all methods but RPBE": {"on_each_member's_sign": {"agree": 12, "disagree": 0}, "on_each_pair's_order": {"agree": 65, "disagree": 0, "too_close_to_tell": 1}}, "all methods": {"on_each_member's_sign": {"agree": 12, "disagree": 0}, "on_each_pair's_order": {"agree": 62, "disagree": 2, "too_close_to_tell": 2}}, "HSE06-D3(BJ) against r²SCAN+rVV10": {"on_each_member's_sign": {"agree": 12, "disagree": 0}, "on_each_pair's_order": {"agree": 65, "disagree": 0, "too_close_to_tell": 1}, "mean_difference": -0.47, "mean_absolute_difference_as_percent_of_the_mean_size": 7.0, "mean_absolute_difference_in_changes_between_members_as_percent_of_their_mean_size": 7.2}, "rev-vdW-DF2 against r²SCAN+rVV10": {"on_each_member's_sign": {"agree": 12, "disagree": 0}, "on_each_pair's_order": {"agree": 65, "disagree": 0, "too_close_to_tell": 1}, "mean_difference": -0.967, "mean_absolute_difference_as_percent_of_the_mean_size": 14.4, "mean_absolute_difference_in_changes_between_members_as_percent_of_their_mean_size": 8.7}, "ωB97M-V against r²SCAN+rVV10": {"on_each_member's_sign": {"agree": 12, "disagree": 0}, "on_each_pair's_order": {"agree": 65, "disagree": 0, "too_close_to_tell": 1}, "mean_difference": -0.209, "mean_absolute_difference_as_percent_of_the_mean_size": 3.1, "mean_absolute_difference_in_changes_between_members_as_percent_of_their_mean_size": 3.8}, "RPBE against r²SCAN+rVV10": {"on_each_member's_sign": {"agree": 12, "disagree": 0}, "on_each_pair's_order": {"agree": 62, "disagree": 2, "too_close_to_tell": 2}, "mean_difference": -2.69, "mean_absolute_difference_as_percent_of_the_mean_size": 40.1, "mean_absolute_difference_in_changes_between_members_as_percent_of_their_mean_size": 18.2}}}]}